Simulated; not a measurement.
{"formula": "La2TiPt4Ga3", "space_group": "P-4m2", "property": "Bader charges", "method": {"name": "r²SCAN, with Bader's analysis of the density", "program": "our DFT code", "known_error": "In our tests on over 100 crystals, our DFT code's and VASP's mean charges of an element differed by 0.01 e in the median, and by about 0.3 e at most, in perchlorates, where our DFT code's match a calculation with all the electrons."}, "notes": ["Sites are numbered by element in the order of the structure's list, and are given only where an element's atoms differ by 0.05 e or more.", "A Bader charge is not an oxidation state: in a salt it's usually smaller, and in an alloy it also counts how the atoms share the space.", "Our own script averages the atoms' charges, and gives any maximum of the density on a bond between two like atoms of a non-metal or metalloid to those atoms.", "Electrons between the atoms, as in an electride, count as an atom's unless the density has a maximum there.", "The values leave out spin–orbit coupling.", "The remaining notes are on the crystal's structure and ground state.", "r²SCAN can give a metal moments that are too large, or that the real one lacks, and can choose the wrong order."], "caution": "The crystal's structure or ground state is in some doubt; see the notes after the results.", "structure": {"cell": {"a": 4.305, "c": 10.611}, "sites": [["La", "2g", 0, 0.5, 0.2545], ["Ti", "1a", 0, 0, 0], ["Pt", "1c", 0.5, 0.5, 0.5], ["Pt", "1d", 0, 0, 0.5], ["Pt", "2g", 0, 0.5, 0.8633], ["Ga", "1b", 0.5, 0.5, 0], ["Ga", "2g", 0, 0.5, 0.6266]], "relaxed_in": "r²SCAN", "starting_structure": "a calculated one from the Alexandria database"}, "values": {"mean_charges_e": {"La": 1.62, "Ti": 1.37, "Pt": -1.42, "Ga": 0.36}, "charges_of_unlike_sites_e": {"Pt1": -1.01, "Pt2": -1.0, "Pt3": -1.84, "Ga1": 0.24, "Ga2": 0.42}, "mean_basin_volumes_Å3": {"La": 21.3, "Ti": 11.3, "Pt": 24.9, "Ga": 14.3}}, "ground_state": {"method": "r²SCAN", "program": "our DFT code", "energy_above_hull_meV_per_atom": 33, "magnetic_order": "antiferromagnetic", "kind_of_order_is_decided_in_this_method": false}, "notes_on_the_results": {"notes": ["The remaining notes are on the crystal's structure and ground state.", "The magnetic order is undecided, since the lowest states are too close to rank with confidence."]}, "run_times": {"this_property": ["Our DFT code, r²SCAN single point with Bader charges (20 atoms, 256 k-points, spin-polarised): 74 s on 16 vCPUs (AMD EPYC)."]}}